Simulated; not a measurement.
{"formula": "Cr4Fe5", "space_group": "I4/mmm", "property": "magnetic ground state among collinear orders", "method": {"name": "r²SCAN", "program": "dft", "known_error": "On metals of V to Ni other than oxides and halides in our tests, it told rightly whether a magnet has a net moment or is an antiferromagnet in 82 of 96, made strong magnets' net moments 14% too large on average, and gave moments to 13 of 22 that have no magnetic order. Its competing phases and elements may have used any of our builds. Put on one zero, their energies agreed within 0.13 meV per atom in nine of ten, but about one magnetic run in fifty ended in another state."}, "notes": ["The moments are spins alone, and a site's is that within a sphere whose radius is about 0.4 of its atom's shortest bond.", "A label such as Fe1 counts that element's sites, in the structure's order.", "The polarisation is averaged over about 0.1 eV.", "Moments that are too large can reverse the polarisation's sign, as they do in iron.", "r²SCAN puts the magnetic metals Cr, Fe and Co too low in energy beside many of their compounds, so one that has been made can seem unstable, most of all where that element is among its competing phases.", "In our tests r²SCAN made most magnetic metals' net moments too large, a few by over half. A weak moment can be several times too large, and even a large one may not be real."], "caution": "Some of these results are doubtful; see the notes after them.", "structure": {"cell": {"a": 8.606, "c": 2.907}, "sites": [["Cr", "8i", 0.3375, 0, 0], ["Fe", "2a", 0, 0, 0], ["Fe", "8h", 0.3334, 0.3334, 0]], "relaxed_in": "r²SCAN", "starting_structure": "a calculated one from the Alexandria database"}, "values": {"magnetic_order": "ferrimagnetic", "kind_of_order_is_decided_in_this_method": true, "net_moment_μB_per_formula_unit": 12.16, "magnetisation_T": 1.32, "site_moments_μB": {"Cr": [1.81, -1.98], "Fe1": 2.63, "Fe2": 2.69}, "spin_polarisation_at_fermi_level_percent": 30, "list_of_orders": [{"order": "an order that has the ground state's share of opposed spins among its nearest pairs (spins opposed in all of the Cr–Cr pairs at 2.45 Å, none of the Fe1–Fe2 pairs at 2.49 Å, none of the Fe2–Fe2 pairs at 2.50 Å and half of the Cr–Fe2 pairs at 2.52 Å)", "energy_meV_per_magnetic_atom": -45}, {"order": "parallel spins on Fe1 and Fe2 with Cr opposed (0.3 μB on Cr)", "energy_meV_per_magnetic_atom": 0}, {"order": "spins opposed in all of the Cr–Cr pairs at 2.45 Å, none of the Fe1–Fe2 pairs at 2.49 Å, all of the Fe2–Fe2 pairs at 2.50 Å and none of the Cr–Fe2 pairs at 2.52 Å (1.4 μB on Cr)", "energy_meV_per_magnetic_atom": 136}]}, "ground_state": {"method": "r²SCAN", "program": "dft", "energy_above_hull_meV_per_atom": 182}, "notes_on_the_results": {"notes": ["By their coarse meshes of k-points, the list's energies can be several meV off.", "Spins are opposed in all of the Cr–Cr pairs at 2.45 Å and in none of the Fe1–Fe2 pairs at 2.49 Å.", "This is the lowest state found from 29 collinear starts and from another calculation's result. The list's distances and energies, per Cr or Fe atom, are from rougher runs with fewer k-points, on one structure close to the final one. The list leaves out further states.", "In its magnetic order, a distortion strains the crystal by up to 0.8% and shifts atoms by up to 0.03 Å, which is averaged out in the structure that is given.", "The search for the ground state also went on from the structure and moments of another calculation of this crystal, which had ended lower than its usual starts, and whose times aren't counted here."]}}